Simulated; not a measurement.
{"material": "amorphous SiO₂/largely crystalline HfO₂ with an oxide layer of 50% Nd and 50% Sc, at 3.6×10¹⁴ cations/cm²", "family": "thinner and thicker dipole layers between amorphous silica and largely crystalline hafnia", "design": {"dopant": "Sc", "codopant": "Nd", "share": 50, "cations": 4}, "added_cations_1e14_per_cm2": {"Nd": 1.81, "Sc": 1.81}, "method": "Learned potentials made this structure. NEP89 quenched the two films, and PET-MAD relaxed them, and then, with every mass set to 25 u, melted the middle of the stack at 5000 K, held it at 3200 K for 4.5 ps, cooled it to 1400 K in 9 ps and then to 100 K, and relaxed it. r²SCAN in our DFT code at 500 eV (PAW, Γ point, dipole correction) then relaxed it for up to 12 steps, towards 0.12 eV/Å. Atoms tagged 0 stayed where the potentials put them, and those tagged 2 moved as one body. The undoped stacks' and crystalline oxides' values were calculated beforehand in our DFT code, with the same PAW files. A threshold shift is the vacuum step of a blank, which is the same stack with a layer of HfO₂, less this stack's. The learned potential is poor for open 4f shells, so it melted La in place of Nd, and only the DFT relaxation tells the two apart. There Nd is trivalent, with its 4f electrons held in the core, so their levels are left out of the gap. The blank's layer has as many cations as this one. What HSE06 adds to the blank is taken from a blank with eight. No cell was tested for whether bonds still join the silica to the hafnia.", "check_against_measurements": "At this dose the method failed its check. With La, Al and Y, mean shifts from the blank were 0.165 V off, where predicting no shift gives 0.166, though the three came out in the measured order. From the stack with no layer, which wasn't the check's zero, they were 0.05 V off. The measured values were interpolated or scaled from other doses, and the other elements and quantities are unchecked at this one. No measured shift was compared for Nd. Measured with Sc alone, in other stacks: −0.05 V for a whole film of its oxide, with fixed charge taken out (Adachi et al., ECS Transactions 11(4), 157, 2007).", "limits": "There is no silicon channel, gate metal or fixed charge, and the layer was put at the interface by hand. The potentials have no explicit long-range electrostatics. PET-MAD's energies favour large dipoles more than r²SCAN's do, so it probably exaggerates differences between layers. The slab's free faces can set its gap. The melt's height is fixed by an assumed volume for each oxide, which the added thickness mostly repeats.", "note": "This is one small glass. Its step scatters from glass to glass by 0.6 to 1.2 V, depending on the layer, so only the mean of many is a prediction. A state's shares are as our DFT code divides it among the atoms, and another division would give other shares.", "caution": "Some of these results are doubtful; see the notes after them.", "zero_of_the_shifts": "The blank only adds HfO₂ to HfO₂, which should shift nothing, yet its vacuum step lies 0.21 ± 0.05 V from that of the stack with no layer, for an unknown cause. So the zero of these shifts is unsure by about that much, and those from the blank were mostly more negative than the measured ones.", "threshold_shift_of_all_cells_V": {"mean": -0.239, "standard_error": 0.07, "cells": 127, "mean_from_the_stack_with_no_layer": -0.028}, "r2SCAN": {"vacuum_step_hafnia_less_silica_eV": -1.25, "slab_gap_eV": 4.416, "highest_filled_state_shares": {"O": 0.95, "Si": 0.0, "Hf": 0.05, "Sc": 0.0, "Nd": 0.0}, "lowest_empty_state_shares": {"O": 0.41, "Si": 0.03, "Hf": 0.05, "Sc": 0.06, "Nd": 0.45}, "threshold_shift_V": 0.027, "largest_force_left_eV_per_angstrom": 0.119, "dopants": {"Nd": {"effective_coordination_number": 3.81, "oxygen_bond_angstrom": 2.326, "share_of_its_oxygens_on_Si": 0.78, "share_of_its_oxygens_on_Hf": 0.56}, "Sc": {"effective_coordination_number": 4.06, "oxygen_bond_angstrom": 2.02, "share_of_its_oxygens_on_Si": 0.44, "share_of_its_oxygens_on_Hf": 0.67}}, "Si_O_Si_bridges": 40, "oxygens_on_one_Si": 16, "O_O_bonds": 0}, "structure_from_the_learned_potentials": {"cell_angstrom": [10.5, 10.5, 28.0], "elements": "O O Si O Si O Si O O O O Si O Si O O Si O O O O O O Si O O O O Si O O O Si Si Si O O Si O O Si O Si O O Si Si O O Si O Si Si O Si Si O O O O O O O O O O O Si O O Si Si Hf O O Hf O Hf Hf O O O O O O Hf O Hf O O O O O Hf Hf O Hf Hf O O Hf Hf O O Hf Hf Hf O O Hf O Hf O O O O O O Hf Hf O O O Hf O Hf O O O O O O O O O O O O Hf O O O Hf Hf Sc Sc O O Nd Nd O O O O", "tags": "1110001100010010101011111100111101111010010011000101000010111001101101012222221122122222112122221221112112112121112222121212112111211111211211211111111111", "positions_angstrom": [[7.074, 3.241, 10.697], [4.784, 4.153, 9.626], [10.16, 5.649, 12.057], [10.055, 2.446, 9.068], [4.059, 4.326, 6.118], [10.076, 6.903, 7.91], [6.868, 9.683, 13.712], [7.553, 2.428, 13.213], [9.13, 8.247, 6.031], [6.52, 6.773, 7.873], [8.006, 0.011, 5.963], [4.499, 0.675, 12.106], [5.602, 4.932, 6.052], [1.937, 6.441, 5.81], [0.921, 6.518, 12.524], [5.473, 0.71, 6.701], [5.448, 6.712, 10.887], [7.048, 4.171, 8.105], [8.065, 9.102, 12.674], [9.766, 10.467, 7.816], [9.381, 0.419, 10.312], [5.361, 7.908, 9.775], [4.112, 0.109, 10.557], [3.039, 0.937, 9.601], [3.18, 2.462, 10.061], [8.96, 6.761, 12.042], [3.003, 5.303, 5.272], [2.064, 6.485, 7.435], [0.37, 0.49, 10.99], [5.2, 2.091, 11.992], [1.682, 4.143, 9.374], [4.027, 6.187, 11.382], [3.913, 1.186, 6.545], [7.834, 7.816, 11.655], [6.398, 4.242, 9.623], [7.854, 0.07, 14.729], [9.706, 4.603, 13.226], [9.46, 9.825, 6.326], [6.333, 7.375, 12.092], [7.665, 1.368, 8.158], [1.809, 9.397, 6.068], [0.568, 10.003, 12.216], [6.841, 5.403, 7.05], [6.835, 9.361, 8.077], [7.958, 8.103, 10.058], [0.411, 3.384, 10.099], [6.793, 7.977, 8.932], [0.389, 10.054, 5.542], [3.007, 0.001, 5.835], [4.305, 9.724, 17.471], [3.948, 2.685, 5.826], [3.283, 3.822, 9.094], [1.074, 7.456, 8.271], [0.328, 6.162, 5.505], [9.141, 1.09, 8.832], [9.542, 6.713, 6.383], [6.624, 1.607, 16.814], [3.537, 4.511, 7.599], [0.674, 2.191, 11.305], [1.361, 7.524, 9.832], [10.166, 4.659, 10.761], [3.166, 1.264, 7.99], [1.465, 8.93, 7.63], [8.574, 3.922, 15.561], [5.619, 10.224, 12.845], [2.218, 7.992, 5.306], [3.111, 0.731, 12.909], [6.457, 3.078, 12.237], [8.254, 5.712, 6.27], [1.599, 0.243, 9.904], [6.946, 0.243, 7.207], [9.557, 4.978, 14.776], [9.819, 8.839, 22.29], [2.816, 2.342, 20.722], [8.064, 4.746, 22.717], [8.068, 0.931, 21.202], [9.814, 2.344, 20.719], [4.566, 0.931, 21.205], [4.732, 5.193, 17.324], [8.052, 1.352, 18.992], [2.816, 7.589, 20.705], [1.067, 9.983, 22.722], [7.99, 9.122, 18.797], [8.07, 9.988, 22.723], [9.818, 5.062, 20.903], [6.318, 8.84, 22.294], [6.316, 10.316, 20.913], [1.069, 6.177, 21.185], [8.652, 6.32, 15.064], [5.944, 9.601, 17.251], [4.564, 9.987, 22.728], [1.026, 1.089, 19.103], [9.822, 7.59, 20.703], [2.818, 3.595, 22.303], [6.317, 3.598, 22.298], [8.065, 2.302, 22.674], [2.837, 1.884, 18.497], [9.816, 3.596, 22.301], [9.819, 10.316, 20.907], [6.296, 6.75, 16.979], [4.016, 5.227, 13.324], [8.083, 5.525, 17.188], [4.569, 2.3, 22.679], [3.681, 8.412, 16.666], [6.292, 7.94, 18.668], [1.067, 0.93, 21.201], [9.977, 2.29, 18.483], [9.891, 6.629, 17.206], [1.067, 7.541, 22.661], [9.836, 8.069, 18.559], [1.068, 4.74, 22.719], [0.87, 5.116, 17.43], [4.314, 8.981, 18.952], [4.216, 3.365, 17.96], [6.317, 5.063, 20.897], [8.07, 7.547, 22.656], [6.312, 2.342, 20.718], [2.819, 5.06, 20.905], [2.715, 7.584, 18.564], [8.068, 6.18, 21.183], [3.367, 0.485, 17.142], [4.569, 4.744, 22.719], [9.299, 9.147, 16.679], [2.817, 8.838, 22.293], [9.485, 4.205, 18.091], [8.718, 2.014, 14.792], [1.063, 2.297, 22.676], [6.595, 4.298, 17.843], [5.777, 4.436, 12.798], [3.634, 7.24, 13.701], [6.319, 7.593, 20.704], [1.162, 8.782, 18.363], [2.659, 3.848, 13.314], [4.662, 6.403, 19.018], [6.462, 8.471, 14.661], [1.368, 3.201, 17.817], [4.571, 7.546, 22.656], [0.011, 1.883, 14.175], [6.143, 2.431, 18.498], [2.817, 10.314, 20.909], [1.06, 6.323, 19.124], [4.679, 1.178, 19.162], [4.568, 6.179, 21.184], [7.856, 0.043, 17.257], [1.714, 2.165, 13.207], [4.822, 7.525, 15.215], [0.509, 5.038, 15.462], [7.975, 6.542, 18.986], [2.297, 8.161, 11.735], [9.524, 8.381, 14.674], [2.759, 5.905, 17.285], [9.365, 1.426, 16.767], [4.688, 5.437, 15.309], [6.586, 5.712, 10.272]]}, "structure_after_r2SCAN": {"cell_angstrom": [10.5, 10.5, 28.0], "elements": "O O Si O Si O Si O O O O Si O Si O O Si O O O O O O Si O O O O Si O O O Si Si Si O O Si O O Si O Si O O Si Si O O Si O Si Si O Si Si O O O O O O O O O O O Si O O Si Si Hf O O Hf O Hf Hf O O O O O O Hf O Hf O O O O O Hf Hf O Hf Hf O O Hf Hf O O Hf Hf Hf O O Hf O Hf O O O O O O Hf Hf O O O Hf O Hf O O O O O O O O O O O O Hf O O O Hf Hf Sc Sc O O Nd Nd O O O O", "tags": "1110001100010010101011111100111101111010010011000101000010111001101101012222221122122222112122221221112112112121112222121212112111211111211211211111111111", "positions_angstrom": [[7.066, 3.26, 10.688], [4.782, 4.181, 9.629], [10.17, 5.662, 12.027], [10.055, 2.446, 9.068], [4.059, 4.326, 6.118], [10.076, 6.903, 7.91], [6.888, 9.729, 13.648], [7.526, 2.493, 13.199], [9.13, 8.247, 6.031], [6.52, 6.773, 7.873], [8.006, 0.011, 5.963], [4.49, 0.697, 12.089], [5.602, 4.932, 6.052], [1.937, 6.441, 5.81], [0.94, 6.499, 12.533], [5.473, 0.71, 6.701], [5.446, 6.734, 10.88], [7.048, 4.171, 8.105], [8.078, 9.146, 12.603], [9.766, 10.467, 7.816], [9.385, 0.417, 10.312], [5.368, 7.929, 9.772], [4.108, 0.116, 10.554], [3.041, 0.946, 9.597], [3.2, 2.467, 10.059], [8.993, 6.793, 12.001], [3.003, 5.303, 5.272], [2.064, 6.485, 7.435], [0.381, 0.488, 10.974], [5.189, 2.111, 11.98], [1.687, 4.13, 9.361], [4.007, 6.242, 11.36], [3.913, 1.186, 6.545], [7.85, 7.83, 11.623], [6.394, 4.262, 9.618], [7.876, 0.115, 14.654], [9.672, 4.615, 13.172], [9.46, 9.825, 6.326], [6.355, 7.386, 12.077], [7.665, 1.368, 8.158], [1.809, 9.397, 6.068], [0.603, 9.977, 12.182], [6.841, 5.403, 7.05], [6.835, 9.361, 8.077], [7.973, 8.11, 10.031], [0.415, 3.382, 10.09], [6.793, 7.977, 8.932], [0.389, 10.054, 5.542], [3.007, 0.001, 5.835], [4.264, 9.786, 17.369], [3.948, 2.685, 5.826], [3.289, 3.83, 9.095], [1.074, 7.456, 8.271], [0.328, 6.162, 5.505], [9.141, 1.09, 8.832], [9.542, 6.713, 6.383], [6.602, 1.672, 16.728], [3.537, 4.511, 7.599], [0.682, 2.188, 11.296], [1.354, 7.523, 9.828], [10.183, 4.673, 10.734], [3.166, 1.264, 7.99], [1.465, 8.93, 7.63], [8.551, 3.97, 15.511], [5.614, 10.242, 12.818], [2.218, 7.992, 5.306], [3.111, 0.736, 12.901], [6.428, 3.118, 12.217], [8.254, 5.712, 6.27], [1.596, 0.264, 9.88], [6.946, 0.243, 7.207], [9.523, 5.022, 14.711], [9.77, 8.91, 22.199], [2.766, 2.413, 20.63], [8.015, 4.817, 22.626], [8.018, 1.003, 21.11], [9.764, 2.415, 20.627], [4.517, 1.003, 21.114], [4.672, 5.247, 17.252], [8.002, 1.412, 18.917], [2.766, 7.661, 20.614], [1.018, 10.055, 22.631], [7.932, 9.183, 18.736], [8.021, 10.059, 22.632], [9.768, 5.134, 20.811], [6.268, 8.912, 22.203], [6.266, 10.388, 20.821], [1.02, 6.248, 21.094], [8.618, 6.36, 14.977], [5.901, 9.66, 17.147], [4.514, 10.058, 22.636], [0.984, 1.156, 19.018], [9.773, 7.661, 20.611], [2.768, 3.666, 22.212], [6.267, 3.67, 22.207], [8.016, 2.373, 22.583], [2.789, 1.943, 18.403], [9.766, 3.667, 22.209], [9.769, 10.388, 20.815], [6.248, 6.812, 16.888], [3.979, 5.275, 13.291], [8.034, 5.571, 17.114], [4.519, 2.371, 22.587], [3.646, 8.472, 16.56], [6.243, 8.003, 18.579], [1.018, 1.002, 21.109], [9.937, 2.363, 18.41], [9.839, 6.682, 17.126], [1.018, 7.612, 22.569], [9.793, 8.124, 18.471], [1.018, 4.811, 22.627], [0.823, 5.175, 17.354], [4.264, 9.046, 18.852], [4.17, 3.409, 17.85], [6.268, 5.134, 20.806], [8.021, 7.619, 22.565], [6.263, 2.414, 20.627], [2.77, 5.131, 20.813], [2.668, 7.648, 18.472], [8.018, 6.252, 21.092], [3.315, 0.542, 17.044], [4.519, 4.815, 22.628], [9.273, 9.214, 16.637], [2.768, 8.91, 22.202], [9.441, 4.27, 18.028], [8.713, 2.062, 14.748], [1.014, 2.368, 22.584], [6.539, 4.36, 17.772], [5.73, 4.476, 12.754], [3.63, 7.316, 13.656], [6.27, 7.664, 20.613], [1.121, 8.845, 18.292], [2.65, 3.873, 13.291], [4.614, 6.466, 18.931], [6.554, 8.499, 14.603], [1.315, 3.264, 17.741], [4.521, 7.618, 22.565], [0.002, 1.909, 14.131], [6.096, 2.492, 18.402], [2.768, 10.386, 20.818], [1.01, 6.393, 19.037], [4.629, 1.234, 19.066], [4.518, 6.25, 21.092], [7.823, 0.101, 17.204], [1.721, 2.187, 13.197], [4.862, 7.587, 15.148], [0.474, 5.078, 15.395], [7.925, 6.605, 18.899], [2.25, 8.147, 11.74], [9.402, 8.435, 14.61], [2.71, 5.966, 17.204], [9.333, 1.48, 16.71], [4.656, 5.492, 15.241], [6.583, 5.732, 10.265]]}, "notes_on_the_results": {"known_limit": "Where our DFT code holds a lanthanide's 4f shell in the core, it uses pslibrary's PAW files with an added f projector. That projector was set by agreement with VASP, so a repeat in VASP isn't wholly independent. "}, "run_times": ["melt and quench of 2 cells with the learned potential PET-MAD, 64 runs (154 atoms): 2,997 to 4,966 s each on 4 vCPUs (AMD EPYC, Intel Xeon).", "r²SCAN relaxation in our DFT code, 128 runs (154 atoms): 98 to 805 s each on 16 vCPUs (AMD EPYC, Intel Xeon).", "HSE06 single point in our DFT code, 4 runs (154 atoms): 372 to 585 s each on 16 vCPUs (AMD EPYC)."]}